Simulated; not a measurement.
{"formula": "Ca8PdPt2", "space_group": "Cm", "property": "plasma frequency and Fermi velocity", "method": {"name": "r²SCAN", "program": "The DFT code and BoltzTraP2 26.3.1", "known_error": "In our tests on 28 metals, its plasma frequencies missed the measured ones by 13% in the median and were mostly too high, most of all in the magnets Fe and FeSn, at 1.7 and 2.6 times the measured."}, "notes": ["BoltzTraP2 interpolated the bands from 498 irreducible k-points. The sums over the Fermi surface are at 300 K, without spin–orbit coupling. The plasma frequency is Drude's, unscreened. All electrons are taken to have one mean free path λ, which isn't calculated. Correlations that make electrons heavier are left out."], "values": {"plasma_frequency_eV": 2.38, "rms_fermi_velocity_1e5_m_per_s": 3.98, "resistivity_times_mean_free_path_1e-16_ohm_m2": 36.2, "lowest_plasma_frequency_eV": 2.13, "highest_plasma_frequency_eV": 2.63, "resistivity_times_mean_free_path_along_best_axis_1e-16_ohm_m2": 28.4, "resistivity_times_mean_free_path_along_worst_axis_1e-16_ohm_m2": 46.3}, "structure": {"cell": {"a": 8.789, "b": 12.894, "c": 6.121, "beta": 106.78}, "sites": [["Ca", "2a", 0, 0, 0], ["Ca", "2a", 0.2712, 0, 0.6068], ["Ca", "4b", 0.13, 0.2791, 0.7953], ["Ca", "4b", 0.3363, 0.3673, 0.3812], ["Ca", "4b", 0.4319, 0.1339, 0.1929], ["Pd", "2a", 0.6317, 0, 0.9774], ["Pt", "4b", 0.1389, 0.1853, 0.3073]], "relaxed_in": "r²SCAN", "starting_structure": "a calculated one from the Alexandria database"}, "ground_state": {"method": "r²SCAN", "program": "dft", "energy_above_hull_meV_per_atom": 78, "magnetic_order": "none"}, "notes_on_the_results": {"notes": ["The plasma frequency is 2.63 eV at 8° from the normal to the ab plane, 2.33 along b and 2.13 at 8° from a, with a root mean square of 2.38. On their own k-mesh, these sums have 0.41 states per eV and atom at the Fermi level.", "The resistivity times λ is 28.4 × 10⁻¹⁶ Ω m² at 7° from c, 38.4 along b and 46.3 at 7° from the normal to the bc plane, with a harmonic mean of 36.2."]}, "run_times": {"this_property": ["r²SCAN single point with band energies, 5 runs (11 atoms, 150 k-points): from 18 s (bands at 76 k-points) to 49 s (bands at 498 k-points) on 16 vCPUs (AMD EPYC), summing to 3.0 min.", "BoltzTraP2, band interpolation and Boltzmann transport, 3 runs (11 atoms): from 4 s (6 bands, 76 irreducible k-points) to 4 s (6 bands, 498 irreducible k-points) on 4 vCPUs (AMD EPYC), summing to 12 s.", "Together these used 48 vCPU-minutes."]}}